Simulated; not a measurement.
{"formula": "Ca2LuSe3", "space_group": "P-3m1", "property": "orbital make-up of the electronic states", "method": {"name": "r²SCAN, with Löwdin's projections of the states", "program": "our DFT code", "known_error": "In our tests on 61 crystals, our DFT code and VASP agreed within 0.05 eV on a centre and 1 point on a share nine times in ten, but another choice of orbitals often changes a share by 10 to 60% of itself, and typically moves a centre by 0.1 eV, or by 0.3 for an early metal's d and 0.7 for a metal's p."}, "notes": ["Our DFT code projects the states on free atoms' orbitals, made orthogonal by Löwdin's method, and our own script averages over energy, so counts and shares are approximate.", "A shell's centre is the mean energy of the middle 80% of its filled states, over all its element's atoms, and its marks are the means around their 10% and 90% points. Its count includes its share of the bonds, so a formally empty shell has one too.", "Energies are from the Fermi level, and states are counted down to −12 eV, or −17 for Lu 5d and Se 4p. A shell may have gaps between its marks, so its centre is a mean and needn't be a level. Weight in a distant band can pull a mark far out, and the centre too.", "Densities of states are of both spins, and are converged to about 5%, except beside narrow peaks and in dips. Those at the Fermi level are averaged over about 0.1 eV, so beside a steep edge they take in its tail.", "The rest of the states lies in shells that aren't named, such as most elements' outer s, or in no orbital, as between the atoms. Most metals' empty p shells aren't projected on, so their neighbours' counts and shares take in part of that weight.", "The empty d shell of Ca is projected on for the shares, and not for the counts.", "The d shells of Ca and Lu are wide enough to take in part of the neighbours' states, so their weight in the filled states and at the Fermi level can be too high.", "r²SCAN puts Lu's filled 4f levels too high, so their centre is too shallow.", "These states are calculated without spin–orbit coupling, which would split Lu 4f and Se 4p."], "structure": {"cell": {"a": 4.089, "c": 10.122}, "sites": [["Ca", "2d", "1/3", "2/3", 0.3304], ["Lu", "1a", 0, 0, 0], ["Se", "1b", 0, 0, 0.5], ["Se", "2d", "1/3", "2/3", 0.8435]], "relaxed_in": "r²SCAN", "starting_structure": "a calculated one from the Open Quantum Materials Database"}, "values": {"filled_shells": {"Lu 5d": {"electrons_per_atom": 2.2, "centre_eV": null, "lower_mark_eV": null, "upper_mark_eV": -0.3}, "Lu 4f": {"electrons_per_atom": 14.0, "centre_eV": -6.66, "lower_mark_eV": -6.7, "upper_mark_eV": -6.6}, "Se 4p": {"electrons_per_atom": 5.1, "centre_eV": -4.8, "lower_mark_eV": -6.2, "upper_mark_eV": -3.7}}, "states_at_the_fermi_level_per_eV_per_atom": 0.22, "mean_states_per_eV_per_atom_in_ranges_from_the_fermi_level": {"−1.5 to 0 eV": 0.11, "−0.3 to 0 eV": 0.21, "0 to 0.3 eV": 0.26, "0 to 1.5 eV": 0.44}, "shares_at_the_fermi_level_percent": {"Lu 5d": 56, "Ca 3d": 28, "Se 4p": 8, "the rest": 7}, "states_at_the_fermi_level_per_eV_per_atom_of_its_element": {"Ca 3d": 0.19, "Lu 5d": 0.74, "Lu 4f": 0.001, "Se 4p": 0.035}}, "ground_state": {"method": "r²SCAN", "program": "our DFT code", "energy_above_hull_meV_per_atom": 18, "magnetic_order": "none"}, "notes_on_the_results": {"notes": ["Part of Lu 5d lies far down, among the s bands, which pull its lower mark down to −13.2 eV, and can pull its centre too, which comes out at −4.73 eV, so neither is given as a value.", "Within 1.5 eV of the Fermi level the density of states, per eV and atom and averaged over about 0.1 eV, is highest (0.67) at +1.40 eV. Unaveraged, it is under 0.002, as in a gap or a very light band, from about −2.97 to −1.07 eV."]}, "run_times": {"this_property": ["Our DFT code, r²SCAN single point with density of states, 2 runs (6 atoms, 400 k-points, 2,527-point k-mesh for the density of states): 12 to 16 s each on 16 vCPUs (Intel Xeon).", "Of these, the runs added for the analysis of the shells (methods run: r²SCAN) used 4.3 vCPU-minutes.", "Of these, the runs added for the analysis of the Fermi level (methods run: r²SCAN) used 3.2 vCPU-minutes.", "A calculation may also rest on runs that weren't added for it."]}}